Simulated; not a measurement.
{"material": "amorphous Ti₅₀Al₂₀Te₃₀ oxide", "nominal_atomic_percent": {"Al": 6.9, "O": 65.52, "Te": 10.34, "Ti": 17.24}, "how_its_cells_were_made": "The learned potential PET-MAD-S 1.6 cooled 6 melts of about 98 atoms (starting temperature 3200 to 3600 K) at 69 to 80 K/ps, with its pressure corrected to DFT's, to 45% of their starting temperature, and then to 300 K in a few ps. VASP, in r²SCAN+rVV10 without spin, then relaxed each glass's atoms and volume at 0 K. Springs kept the hot anions from pairing. So fast a quench leaves more disorder than a real glass has, and the composition may really crystallise or unmix.", "cell": "Number 4 of 6. One cell's values scatter about the glass's.", "atoms_in_the_cell": {"Al": 8, "O": 66, "Te": 10, "Ti": 17}, "structure": {"method": "A learned potential's quench, last relaxed in r²SCAN+rVV10 by our DFT code.", "cubic_cell_side_angstrom": 10.947, "positions_angstrom": {"Al": [[7.96, 7.02, 5.12], [4.24, 8.95, 10.01], [7.23, 1.31, 7.2], [7.83, 10.36, 4.28], [10.75, 2.92, 6.8], [4.24, 5.28, 7.31], [7.19, 4.28, 6.71], [5.57, 3.31, 9.16]], "O": [[1.22, 5.54, 10.08], [3.53, 4.97, 5.71], [10.38, 9.99, 6.95], [7.14, 5.51, 5.52], [4.61, 10.43, 9.07], [10.42, 3.01, 3.32], [7.64, 8.84, 1.0], [8.49, 7.43, 6.91], [10.38, 1.54, 5.59], [8.98, 8.88, 8.85], [8.49, 0.89, 3.56], [8.49, 1.6, 10.74], [2.64, 8.31, 9.78], [9.78, 3.93, 5.64], [5.57, 4.15, 7.51], [5.63, 2.42, 0.06], [7.68, 3.73, 0.74], [9.56, 5.46, 2.12], [4.3, 9.82, 0.64], [1.37, 7.64, 3.98], [0.98, 4.85, 4.09], [9.93, 2.44, 8.38], [3.96, 9.73, 6.37], [9.77, 6.59, 4.7], [8.31, 4.74, 8.1], [1.38, 1.32, 2.58], [5.38, 4.85, 10.07], [7.11, 2.51, 8.68], [3.6, 6.13, 0.85], [1.78, 6.77, 6.58], [1.79, 10.81, 9.14], [8.54, 8.83, 4.93], [4.66, 6.97, 7.43], [1.1, 1.68, 7.34], [10.85, 10.1, 4.25], [0.73, 4.34, 7.25], [5.77, 5.0, 2.58], [7.81, 0.03, 5.95], [5.54, 1.03, 6.82], [3.07, 1.15, 0.52], [1.08, 6.57, 1.6], [4.37, 1.06, 2.84], [5.33, 7.73, 2.07], [3.24, 1.47, 5.4], [1.33, 9.89, 0.85], [5.46, 7.73, 10.2], [3.0, 4.95, 8.56], [9.78, 4.45, 10.38], [6.35, 0.13, 0.4], [8.13, 3.79, 3.58], [9.82, 7.09, 0.08], [7.3, 6.22, 0.73], [10.56, 6.7, 8.39], [4.26, 2.06, 9.12], [7.65, 2.64, 6.05], [9.91, 8.35, 2.47], [5.98, 7.75, 4.97], [1.45, 2.81, 9.81], [7.58, 6.75, 3.21], [3.01, 3.4, 3.35], [1.14, 3.99, 1.19], [3.57, 6.48, 3.6], [6.48, 10.07, 3.19], [8.12, 0.16, 8.29], [6.62, 9.09, 7.39], [10.41, 0.12, 9.91]], "Te": [[7.13, 1.92, 1.13], [8.74, 6.84, 8.72], [4.34, 2.39, 4.2], [2.67, 7.37, 2.08], [0.56, 10.94, 5.81], [3.85, 0.47, 7.28], [2.57, 4.24, 10.44], [2.67, 0.05, 2.02], [1.03, 9.3, 10.02], [8.6, 10.56, 10.03]], "Ti": [[1.22, 3.17, 2.78], [10.57, 8.25, 4.07], [8.74, 3.38, 9.39], [5.46, 6.24, 0.24], [8.64, 7.41, 1.49], [8.41, 9.46, 6.98], [10.06, 4.84, 4.11], [4.61, 0.82, 10.5], [8.87, 2.33, 4.5], [10.75, 5.54, 0.59], [1.2, 5.78, 8.03], [7.57, 4.89, 2.19], [5.62, 6.64, 3.48], [5.24, 8.38, 6.55], [2.23, 5.97, 4.99], [6.05, 9.49, 1.59], [0.67, 1.42, 9.04]]}}, "density": {"method": "The volume that VASP's r²SCAN+rVV10 gave after the learned potential's quench.", "known_error": "It was 4% from the measured density (root mean square) in 45 oxide glasses and dense films.", "g_per_cm3": 4.26}, "thermal_conductivity": {"method": "Calculated by the harmonic theory of Allen and Feldman, in r²SCAN+rVV10 without spin, by our plane-wave PAW DFT code. That relaxed the cell's atoms again at its volume, to 0.003 eV/Å, and found its force constants by perturbation theory, at 500 eV and Γ. They were interpolated to 4×4×4 wavevectors, with the long-ranged forces of the Born charges. A mode's diffusivity sums its couplings to the others by the heat flux, and we gave that sum's delta function a Gaussian's standard deviation of 1.2 meV, which is four spacings of the lower half of the modes. The modes have Bose–Einstein statistics, and the structure is frozen at every temperature. Anharmonicity, the long free paths of sound waves, any electrons' heat and a film's interfaces are left out.", "known_error": "It usually reads low, and it failed its check on films. For about 55 bulk oxide glasses at room temperature, it gave a median 0.8 of the measured value, and 0.65 to 1.1 for eight in ten. About a quarter of those were measured as diffusivities, which we multiplied by our own heat capacities. For 19 oxide and nitride films the median was 0.8 too, but that range was 0.5 to 1.6, and it predicted the changes between one laboratory's films no better than assuming none. In–Zn and In–Ga–Zn oxides read 0.45 to 0.75, and no oxide of Hf or Zr could be checked. Other temperatures are nearly unchecked, and the cold values can be much lower still, as Si₃N₄'s was at 100 K.", "at_300_k_w_per_m_k": 0.861, "along_x_y_and_z_at_300_k_w_per_m_k": [0.791, 0.96, 0.83], "by_temperature_w_per_m_k": {"100 K": 0.401, "150 K": 0.573, "200 K": 0.7, "250 K": 0.793, "300 K": 0.861, "400 K": 0.948, "500 K": 0.998, "600 K": 1.03}}, "dielectric_response": {"method": "Perturbation theory in r²SCAN+rVV10 by our DFT code, on a shifted 2×2×2 mesh, with the ions' part from the harmonic modes at Γ. One soft mode can dominate that part in a cell.", "known_error": "These weren't themselves checked against measurements. In 356 oxide cells both constants were a median 2% above those of a method in VASP, whose static constant erred by about 25% against measured oxides. That one was 1.6 to 1.8 times too high for five of nine films with much La or Zr, and only 0.4 to 0.6 of the four highest measured constants, those of Nb₂O₅, SrTa₂O₆, LaLuO₃ and a bismuth borate.", "electronic_dielectric_constant": 4.48, "static_dielectric_constant": 24.0, "mean_born_charges_e": {"Al": 3.21, "O": -2.32, "Te": 4.5, "Ti": 4.86}}, "run_times": ["r²SCAN+rVV10 relaxation, perturbation theory with a field and Allen–Feldman sums in our DFT code (101 atoms): 567 s on 16 vCPUs (AMD EPYC)."]}